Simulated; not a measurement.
{"formula": "Na2BaCuF8", "space_group": "P-1", "property": "refractive index and optical absorption", "method": {"name": "r²SCAN by independent particles, moved to HSE06's gap, without excitons, local fields, phonons or spin–orbit coupling", "program": "dft", "known_error": "We have no test on magnets, and in our tests on 54 other crystals with direct gaps over 1.2 eV, it missed the refractive index measured below the gap by 3% on average."}, "notes": ["The onsets share the error of HSE06's gap. In our tests on 44 magnetic insulators of 3d metals, HSE06 missed the measured gap, mostly an edge of absorption, by 0.7 eV on average, and was usually too wide.", "The remaining notes are on the crystal's structure and ground state.", "r²SCAN can choose the wrong magnetic order, or give one to a crystal that really has none."], "caution": "Some of these results are doubtful; see the notes after them.", "structure": {"cell": {"a": 4.562, "b": 5.36, "c": 6.716, "alpha": 88.35, "beta": 72.64, "gamma": 83}, "sites": [["Na", "2i", 0.324, 0.5326, 0.3289], ["Ba", "1a", 0, 0, 0], ["Cu", "1f", 0.5, 0, 0.5], ["F", "2i", 0.1731, 0.2535, 0.6151], ["F", "2i", 0.2838, 0.492, 0.0041], ["F", "2i", 0.2617, 0.7471, 0.6303], ["F", "2i", 0.3964, 0.9765, 0.245]], "relaxed_in": "r²SCAN", "starting_structure": "a calculated one from the Alexandria database"}, "values": {"refractive_index_at_long_wavelengths": 1.58, "electronic_permittivity": 2.5, "refractive_index_at_589_nm": 1.61, "refractive_index_at_589_nm_by_polarisation": {"nearly perpendicular to the ac plane": 1.55, "nearly perpendicular to the ab plane": 1.56, "at 4° from a": 1.72}, "birefringence_at_long_wavelengths": 0.143, "birefringence_at_589_nm": 0.168, "abbe_number": 23, "onset_of_direct_absorption_at_1_per_μm_eV": 3.57, "onset_above_band_gap_eV": 0.01, "onset_of_direct_absorption_at_10_per_μm_eV": 4.57, "direct_absorption_at_589_nm_per_μm": 0, "efficiency_of_an_ideal_solar_cell_0.5_μm_thick_by_direct_absorption_percent": 0.5}, "ground_state": {"method": "r²SCAN", "program": "dft", "energy_above_hull_meV_per_atom": 17, "magnetic_order": "antiferromagnetic"}, "notes_on_the_results": {"notes": ["Every transition is moved up by 2.27 eV, which makes the least direct gap 3.57 eV, as in HSE06. That is also its band gap.", "The transition across r²SCAN's least direct gap is forbidden or nearly so: its Kane energy 2|p|²/m is under 0.01 eV. No transition at that point up to 3.0 eV higher has a mean Kane energy of 1 eV.", "Some polarisation reaches 1 per μm at 3.57 eV, and each has done so by 4.15 eV. But they don't all reach it at once until 4.50 eV.", "Up to 11 eV, the mean ε₂, smoothed by 0.1 eV, has peaks of 2.9 at 5.0 eV, 2.8 at 6.0 eV and 2.5 at 7.1 eV.", "The shift exceeds the gap that it corrects, so the strength of the absorption near the edge is uncertain. Where that absorption is strong, the index is uncertain too, even at long wavelengths. In a magnet one shift for all transitions is crude, and those within an ion's own shell, which colour many such crystals, are missing.", "The remaining notes are on the crystal's structure and ground state.", "A non-collinear magnetic order, of which none was calculated, is likely to be lower.", "Without a U, the gap in r²SCAN of a compound with moments on an open d shell can be several times too narrow."]}, "run_times": {"this_property": ["HSE06 single point with band energies (24 atoms, 36 k-points, bands at 9 k-points, spin-polarised): 2.0 min on 16 vCPUs (Intel Xeon).", "r²SCAN single point with independent-particle optics (24 atoms, 140 k-points, 182 bands, k·p interpolation between the k-points, spin-polarised): 96 s on 16 vCPUs (Intel Xeon).", "r²SCAN single point with independent-particle optics (24 atoms, 140 k-points, 1 k-point for the optics, 41 empty bands, spin-polarised): 65 s on 16 vCPUs (Intel Xeon).", "Together these used 74 vCPU-minutes."]}}